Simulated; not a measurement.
{"formula": "TlNiNpSe3", "space_group": "P2_1/m", "property": "band gap", "method": {"name": "HSE06, without phonons or spin–orbit coupling", "program": "dft", "known_error": "In our tests HSE06 left no gap in two magnets that are measured to have one of about 1 eV or more."}, "notes": ["The calculation keeps the crystal's symmetry, so it could miss a gap that needs orbitals or charges to order, or atoms to pair.", "The remaining notes are on the crystal's structure and ground state.", "A partly filled 5f shell has several states in r²SCAN, and a calculation can end in one that is up to 0.1 eV per atom above the lowest, with another gap and another ranking of the magnetic orders.", "The ground state's moments on neptunium are the spins alone, without the orbital moments that spin–orbit coupling brings. The real moments on neptunium, and their order, may be quite different, or they may vanish.", "r²SCAN puts the filled 5f levels of neptunium too high and the empty ones too low, which can close a gap.", "Without a U, r²SCAN+rVV10 can turn an insulating sulfide or selenide with moments into a metal, as r²SCAN did GaV₄S₈ in our tests, though most such metals had no gap in HSE06 either.", "r²SCAN+rVV10 can give a metal moments that are too large, or that the real one lacks, and can choose the wrong order."], "caution": "The crystal's structure or ground state is in some doubt; see the notes after the results.", "values": {"band_gap_eV": 0.0}, "structure": {"cell": {"a": 9.136, "b": 4.049, "c": 9.208, "beta": 106.55}, "sites": [["Tl", "2e", 0.1901, 0.25, 0.2236], ["Ni", "2e", 0.0789, 0.25, 0.5848], ["Np", "2e", 0.6739, 0.25, 0.1615], ["Se", "2e", 0.1122, 0.25, 0.8547], ["Se", "2e", 0.5491, 0.25, 0.8332], ["Se", "2e", 0.8091, 0.25, 0.4795]], "relaxed_in": "r²SCAN+rVV10", "starting_structure": "a calculated one from the Alexandria database"}, "ground_state": {"method": "r²SCAN+rVV10", "program": "dft", "energy_above_hull_meV_per_atom": 53, "band_gap_eV": 0.0, "band_gap_with_spin_orbit_eV": 0.0, "magnetic_order": "antiferromagnetic", "kind_of_order_is_decided_in_this_method": false}, "notes_on_the_results": {"notes": ["The bands touch, cross or nearly do, so any gap is under 0.05 eV.", "The band edges aren't followed once the gap has closed, so how far the bands overlap or have crossed is unknown.", "The remaining notes are on the crystal's structure and ground state.", "The magnetic order is undecided, since the lowest states are too close to rank with confidence."]}, "run_times": {"this_property": ["HSE06 single point with band energies, 2 runs (24 atoms, 24 k-points, bands at 6 k-points, spin-polarised): 60 min to 2.9 h each on 32 vCPUs (Intel Xeon).", "PBEsol+U single point, with its SCF unconverged, 2 runs (24 atoms, 6 k-points, spin-polarised): 6.6 to 13 min each on 4 vCPUs (Intel Xeon).", "PBEsol+U single point (24 atoms, 6 k-points, spin-polarised): 3.3 min on 16 vCPUs (Intel Xeon).", "PBEsol+U single point, 2 runs (24 atoms, 6 k-points, spin-polarised): 2.4 to 4.6 min each on 4 vCPUs (Intel Xeon).", "PBEsol+U search for the lowest filling of the orbitals (24 atoms, 6 k-points, spin-polarised, light settings): 24 min on 4 vCPUs (Intel Xeon).", "HSE06 single point with band energies, with its SCF unconverged, 4 runs (24 atoms, 24 k-points, bands at 6 k-points, spin-polarised): 12 to 20 min each on 32 vCPUs (Intel Xeon), summing to 62 min.", "Together these used 161 vCPU-hours."]}}